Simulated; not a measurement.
{"formula": "Ca3B2N4", "space_group": "Pnnm", "property": "band gap", "method": {"name": "HSE06, without phonons or spin–orbit coupling, but for the values that name the coupling", "program": "dft", "known_error": "In our tests on 150 semiconductors to which it gave 1 to 4 eV, HSE06 missed the measured gap by 0.3 eV on average, and was up to about 1 eV too narrow in ionic ones."}, "notes": ["Whether the gap is direct is left open, since the calculated cell is nearly 2 copies of a smaller one, whose bands it folds together."], "structure": {"cell": {"a": 7.354, "b": 10.429, "c": 10.191}, "sites": [["Ca", "2a", 0, 0, 0], ["Ca", "2b", 0, 0, 0.5], ["Ca", "2c", 0, 0.5, 0], ["Ca", "4g", 0.2471, 0.2416, 0], ["Ca", "8h", 0.0096, 0.7394, 0.2536], ["B", "4g", 0.259, 0.7399, 0], ["B", "8h", 0.238, 0.0043, 0.2553], ["N", "4g", 0.0773, 0.7457, 0], ["N", "4g", 0.4392, 0.728, 0], ["N", "8h", 0.2067, 0.1031, 0.1762], ["N", "8h", 0.2337, 0.4082, 0.1602]], "relaxed_in": "r²SCAN", "starting_structure": "a calculated one from the Alexandria database"}, "values": {"band_gap_eV": 3.57, "gap_type": null, "least_direct_gap_eV": null, "band_gap_with_spin_orbit_eV": 3.57}, "ground_state": {"method": "r²SCAN", "program": "dft", "energy_above_hull_meV_per_atom": 0, "band_gap_eV": 2.91, "magnetic_order": "none"}, "notes_on_the_results": {"notes": ["Spin–orbit coupling doesn't change the gap in r²SCAN on this structure, and so is taken not to change HSE06's."]}, "run_times": {"this_property": ["HSE06 single point with band energies (54 atoms, 3×3×3 k-mesh, bands at 6 k-points): 60 s on 32 vCPUs (AMD EPYC).", "r²SCAN+SOC single point with band energies (54 atoms, 3×3×3 k-mesh, with a search for the band edges over many further k-points): 72 s on 16 vCPUs (AMD EPYC).", "Together these used 51 vCPU-minutes.", "Of these, the runs added for a study of the band edges with spin–orbit coupling (methods run: r²SCAN+SOC) used 19 vCPU-minutes.", "A calculation may also rest on runs that weren't added for it."]}}